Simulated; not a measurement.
{"formula": "CeRhIn5", "space_group": "P4/mmm", "property": "a calculation that gave no result", "of": {"calculation": "magnetocrystalline anisotropy", "settings": {"functional": "r2SCAN", "self-consistent": false}}, "method": {"name": "magnetocrystalline anisotropy, for the crystal as relaxed in r²SCAN", "program": "dft"}, "notes": ["The remaining notes are on the crystal's structure and ground state.", "r²SCAN leaves the 4f electron of trivalent Ce at the Fermi level, which can make an insulator a metal. A partly filled 4f shell has several states in r²SCAN, and a calculation can end in one that is up to 0.1 eV per atom above the lowest.", "r²SCAN can give a metal moments that are too large, or that the real one lacks, and can choose the wrong order."], "structure": {"cell": {"a": 4.686, "c": 7.53}, "sites": [["Ce", "1a", 0, 0, 0], ["Rh", "1b", 0, 0, 0.5], ["In", "1c", 0.5, 0.5, 0], ["In", "4i", 0, 0.5, 0.3051]], "relaxed_in": "r²SCAN", "starting_structure": "a calculated one from the Materials Project"}, "ground_state": {"method": "r²SCAN", "program": "dft", "energy_above_hull_meV_per_atom": 0, "magnetic_order": "antiferromagnetic"}, "notes_on_the_results": {"notes": ["The anisotropy is not settled, since the spins' response to spin–orbit coupling could not be solved."]}, "run_times": {"this_calculation": ["r²SCAN single point with force-theorem magnetic anisotropy, stopped by an error (14 atoms, 147 k-points, spin-polarised): 64 s on 16 vCPUs (AMD EPYC)."]}}